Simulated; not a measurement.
{"reaction": "Pb(NEtMe)2 → PbH(NEtMe) + MeN=CHMe", "what": "β-Hydride elimination from NEtMe in bis(ethylmethylamido)lead, in the gas", "ligands": {"NEtMe": "ethylmethylamido"}, "about": "Each species is calculated as one uncharged molecule in vacuum, in its lowest form found, whatever its form in a real solid, liquid or vapour. Molecules are chosen to fill series, and some have never been made.", "series": ["β-Hydride elimination from NEtMe in M(NEtMe)2, in the gas", "β-Hydride elimination from X in PbX2, in the gas"], "method": {"program": "The DFT code, in Gaussian basis sets, with all electrons and scalar relativity (X2C).", "structures": "Shapes, conformers and spins were searched with the learned potential OrbMol-v2. The lowest few of each spin were then relaxed in PBE0-D3(BJ), which also gave the harmonic vibrations. That used x2c-TZVPPall on C and H, and the energies' basis on other atoms.", "energies": "Single points on those structures, each with a search for lower electronic states, in x2c-TZVPPall (quadruple zeta from K on) with added diffuse functions, and with no counterpoise correction. Open shells are unrestricted, and so is a singlet where that lowers it. Each species has the spin that is lowest in ωB97M-V, which is the main method. ωB97M(2) is a double hybrid.", "CCSD(T)": "On restricted Hartree–Fock orbitals, in x2c-TZVPPall, plus MP2's change on going to x2c-QZVPPall with added diffuse functions. Hf to Hg instead have cc-pwCVTZ-PP and cc-pwCVQZ-PP, with core potentials. The valence is correlated, with any shells just under it, and the rest is frozen. It isn't extrapolated to a complete basis.", "thermal_terms": "An ideal gas at 1 bar, of rigid rotors with PBE0-D3(BJ)'s unscaled harmonic vibrations. The entropy of modes under about 100 cm⁻¹ is damped by Grimme's formula. Only one conformer counts, so entropies and free energies of floppy molecules are rough. All the methods share these terms, and the spin–orbit shift.", "charges_and_bond_orders": "Intrinsic charges and spin populations come from the DFT code's own form of intrinsic atomic orbitals, and bond orders are Wiberg–Mayer indices in similar orbitals.", "spin_orbit_coupling": "Its shift is that of self-consistent two-component PBE0, in a triple-zeta basis with spin–orbit core potentials on heavy atoms. A light degenerate radical has its first-order lowering instead, and a free F, Cl or Br atom has its hydride's shift plus that lowering (an atom's from the DFT code's built-in PBE atom)."}, "check_against_measurements": "This kind of step is unchecked, as the check had no such case. On 16 measured enthalpies of reductive elimination (of H2, CH4, SiH4 or a halogen, mostly from groups 13 and 14), ωB97M-V is off by a mean of 11 kJ/mol (3.7%), and passes the marks that were set beforehand.", "check_of_the_search": "Of 139 random reactions that were searched again, with 2.5 times the effort and other random starts, 0 of 263 species and 2 of 32 saddles came out over 4 kJ/mol lower. The largest fall in a barrier was 41 kJ/mol (13%). The reaction enthalpies moved by a mean of 0.1 kJ/mol (0.04%). That leaves out 1 whose repeat hadn't ended.", "products_less_reactants": {"enthalpy_at_298_K_kJ_per_mol": {"ωB97M-V": 83.6, "PBE0-D3(BJ)": 92.3, "r²SCAN-D4": 89.5, "ωB97M(2)": 91.6, "CCSD(T)": 88.5}, "agreement": "The 5 values agree on its sign. They span 9 kJ/mol, or 10% of ωB97M-V's.", "its_parts_kJ_per_mol": {"ωB97M-V electronic energy": 108.4, "spin–orbit shift": -5.0, "PBE0-D3(BJ) zero-point energy": -19.8, "heating to 298 K": 0.1}, "PBE0-D3(BJ)_entropy_at_298_K_J_per_mol_K": 176, "ωB97M-V_Gibbs_energy_at_1_bar_kJ_per_mol": {"298 K": 31, "500 K": -8, "700 K": -47}, "D3(BJ)_dispersion's_part_of_PBE0's_value_kJ_per_mol": 16.1}, "barrier": {"path": "One step, in the reactant's spin, in which a hydrogen moves from the ligand's β carbon to the centre, through a four-membered ring. No other mechanism was searched, and one may be faster.", "search": "It's the lowest found in 32 tries with the learned potential OrbMol-v2, refined in PBE0-D3(BJ). Only the potential's own saddle, which lies close by, was followed downhill to both sides.", "check_against_measurements": "This reaction counts as unchecked, as the check had too few cases like it. A check on 9 measured activation energies (of β-hydride elimination from alkyls of B, Al and Ga, and of the decay of SiH4, Si2H6 and GeH4) missed its marks, as only 5 gave a saddle in PBE0. With ωB97M-V added for such saddles, 9 of the same cases give one, and ωB97M-V is off by a mean of 10 kJ/mol (6.3%), and most on Si2H6, whose saddle lies under its products. Its changes between like molecules are 83% off, and too few are clear for a verdict.", "from_the_separate_reactants_to_the_saddle_without_tunnelling": {"enthalpy_at_298_K_kJ_per_mol": {"ωB97M-V": 111.3, "PBE0-D3(BJ)": 110.1, "r²SCAN-D4": 102.1, "ωB97M(2)": 117.7, "CCSD(T)": 114.3}, "agreement": "The 5 values agree on its sign. They span 16 kJ/mol, or 14% of ωB97M-V's.", "its_parts_kJ_per_mol": {"ωB97M-V electronic energy": 129.7, "spin–orbit shift": 1.0, "PBE0-D3(BJ) zero-point energy": -19.1, "heating to 298 K": -0.3}, "PBE0-D3(BJ)_entropy_at_298_K_J_per_mol_K": 1, "ωB97M-V_Gibbs_energy_at_1_bar_kJ_per_mol": {"298 K": 111, "500 K": 110, "700 K": 109}, "D3(BJ)_dispersion's_part_of_PBE0's_value_kJ_per_mol": -3.4}, "saddle_in_PBE0-D3(BJ)": {"imaginary_wavenumber_cm⁻¹": 725, "breaking": [{"bond": "C–H", "length_Å": 1.723, "order": 0.27}, {"bond": "Pb–N", "length_Å": 2.457, "order": 0.44}], "forming": [{"bond": "Pb–H", "length_Å": 1.986, "order": 0.59}], "moving_hydrogen's_intrinsic_charge_e": -0.15, "centre's_intrinsic_charge_e": 0.62, "atoms_Å": "Pb 0.000 0.000 0.000; C -1.008 -1.431 2.962; C -0.011 -1.917 1.961; N -0.424 -2.296 0.764; C 0.520 -3.137 0.045; H -0.534 -0.846 3.749; H -1.776 -0.833 2.474; H -1.490 -2.303 3.415; H 0.828 -0.426 1.754; H 0.909 -2.351 2.370; H 0.576 -4.127 0.508; H 1.541 -2.728 0.026; H 0.189 -3.269 -0.986; C -0.671 2.532 2.210; C -1.963 1.864 1.791; N -1.804 0.970 0.678; C -3.054 0.418 0.232; H -0.235 3.091 1.377; H 0.063 1.797 2.550; H -0.844 3.232 3.029; H -2.695 2.643 1.520; H -2.400 1.350 2.668; H -3.757 1.208 -0.073; H -3.563 -0.181 1.006; H -2.909 -0.241 -0.630"}}, "rates": {"method": "Transition-state theory for this one path, with no tunnelling or recrossing. It's capped where the step or its reverse would outrun the collisions of hard spheres 5 Å across. It's the forward rate alone, in the high-pressure limit, so a small molecule at a reactor's pressure can be far slower, and a surface far faster. The rates aren't checked against measurements, and an error of 10 kJ/mol changes one 8-fold at 300 °C. The methods share their entropies, whose error can be tenfold too, and isn't in the spread.", "200 °C": {"log10_of_the_rate_per_s": {"ωB97M-V": 0.8, "PBE0-D3(BJ)": 1.0, "r²SCAN-D4": 1.9, "ωB97M(2)": 0.1, "CCSD(T)": 0.5}, "spread_across_methods_in_powers_of_ten": 1.7, "in_ωB97M-V": {"set_by": "the saddle", "ΔH_kJ_per_mol": 112, "log10_of_the_prefactor_of_exp(−ΔH/RT)_per_s": 13.2}}, "300 °C": {"log10_of_the_rate_per_s": {"ωB97M-V": 3.1, "PBE0-D3(BJ)": 3.2, "r²SCAN-D4": 3.9, "ωB97M(2)": 2.5, "CCSD(T)": 2.8}, "spread_across_methods_in_powers_of_ten": 1.4, "in_ωB97M-V": {"set_by": "the saddle", "ΔH_kJ_per_mol": 112, "log10_of_the_prefactor_of_exp(−ΔH/RT)_per_s": 13.3}}, "400 °C": {"log10_of_the_rate_per_s": {"ωB97M-V": 4.7, "PBE0-D3(BJ)": 4.8, "r²SCAN-D4": 5.4, "ωB97M(2)": 4.2, "CCSD(T)": 4.5}, "spread_across_methods_in_powers_of_ten": 1.2, "in_ωB97M-V": {"set_by": "the saddle", "ΔH_kJ_per_mol": 112, "log10_of_the_prefactor_of_exp(−ΔH/RT)_per_s": 13.4}}}, "species": [{"species": "Pb(NEtMe)2", "name": "bis(ethylmethylamido)lead", "formula": "C6H16N2Pb", "spin": "singlet", "spins_tried": ["singlet", "triplet"], "starts_relaxed": {"by the learned potential": 38, "by DFT, until clearly higher": 6}, "in_PBE0-D3(BJ)": {"bonds_to_the_centre": [{"ligand": "NEtMe", "count": 2, "distances_Å": {"Pb–N": 2.139}, "bond_order": 0.97, "relaxed_force_constant_N_per_m": 230, "ligand's_intrinsic_charge_e": -0.33}], "angles_degrees": {"N–Pb–N": [98]}, "centre's_charge_e": {"intrinsic": 0.66, "Bader": 1.0}, "dipole_moment_D": 0.73, "highest_filled_level_eV": -5.46, "orbital_gap_eV": 3.93, "zero_point_energy_kJ_per_mol": 574.8, "entropy_at_298_K_J_per_mol_K": 486, "strongest_harmonic_infrared_bands_[cm⁻¹,km/mol]": [[1016, 162], [2951, 234], [2961, 246], [2995, 80], [3119, 162]], "atoms_Å": "Pb 0.000 0.000 0.000; C -3.784 -1.292 0.978; C -2.692 -0.356 1.482; N -1.357 -0.891 1.393; C -1.078 -1.931 2.345; H -3.615 -1.546 -0.071; H -3.805 -2.222 1.550; H -4.768 -0.826 1.067; H -2.917 -0.080 2.525; H -2.740 0.576 0.904; H -0.010 -2.148 2.373; H -1.379 -1.621 3.357; H -1.599 -2.877 2.134; C 3.796 -1.546 0.404; C 2.699 -1.371 -0.639; N 1.367 -1.638 -0.158; C 1.097 -3.030 0.078; H 3.824 -2.568 0.783; H 3.627 -0.877 1.251; H 4.777 -1.323 -0.023; H 2.739 -0.341 -1.017; H 2.923 -2.021 -1.501; H 1.398 -3.636 -0.791; H 0.030 -3.192 0.236; H 1.624 -3.442 0.951"}}, {"species": "PbH(NEtMe)", "name": "(ethylmethylamido)hydridolead", "formula": "C3H9NPb", "spin": "singlet", "spins_tried": ["singlet", "triplet"], "starts_relaxed": {"by the learned potential": 38, "by DFT, until clearly higher": 6}, "in_PBE0-D3(BJ)": {"bonds_to_the_centre": [{"ligand": "H", "count": 1, "distances_Å": {"Pb–H": 1.851}, "bond_order": 0.95, "relaxed_force_constant_N_per_m": 147, "ligand's_intrinsic_charge_e": -0.19}, {"ligand": "NEtMe", "count": 1, "distances_Å": {"Pb–N": 2.131}, "bond_order": 1.12, "relaxed_force_constant_N_per_m": 242, "ligand's_intrinsic_charge_e": -0.24}], "angles_degrees": {"H–Pb–N": [89]}, "centre's_charge_e": {"intrinsic": 0.42, "Bader": 0.83}, "dipole_moment_D": 1.26, "highest_filled_level_eV": -6.08, "orbital_gap_eV": 4.15, "zero_point_energy_kJ_per_mol": 302.1, "entropy_at_298_K_J_per_mol_K": 367, "strongest_harmonic_infrared_bands_[cm⁻¹,km/mol]": [[1081, 57], [1481, 44], [1581, 558], [2951, 67], [2967, 220]], "atoms_Å": "Pb 0.000 0.000 0.000; H 0.148 -0.372 -1.807; C -0.883 2.540 1.928; C -1.018 2.973 0.486; N -0.668 1.965 -0.483; C -0.825 2.463 -1.827; H 0.145 2.254 2.165; H -1.530 1.688 2.153; H -1.163 3.357 2.594; H -0.396 3.868 0.322; H -2.054 3.305 0.309; H -0.188 3.341 -2.005; H -1.862 2.778 -2.018; H -0.562 1.695 -2.552"}}, {"species": "MeN=CHMe", "name": "N-methylethanimine", "formula": "C3H7N", "smiles": "CC=NC", "spin": "singlet"}], "run_times": ["search over shapes, conformers and spins, with the learned potential OrbMol-v2, 3 runs (11 to 25 atoms): 27 to 180 s each on 4 vCPUs (AMD EPYC).", "PBE0-D3(BJ) relaxations and vibrations, in the DFT code (25 atoms): 676 s on 16 vCPUs (AMD EPYC).", "single points in four functionals, with PBE0's charges and bond orders, in the DFT code, 2 runs (25 atoms): 114 to 179 s each on 16 vCPUs (AMD EPYC).", "PBE0-D3(BJ) relaxations and vibrations, in the DFT code (14 atoms): 646 s on 8 vCPUs (AMD EPYC).", "single points in four functionals, with PBE0's charges and bond orders, in the DFT code (14 atoms): 213 s on 8 vCPUs (Intel Xeon).", "PBE0-D3(BJ) relaxations and vibrations, in the DFT code (11 atoms): 15 s on 4 vCPUs (AMD EPYC).", "single points in four functionals, with PBE0's charges and bond orders, in the DFT code (11 atoms): 34 s on 4 vCPUs (AMD EPYC).", "PBE0 single points without and with spin–orbit coupling, in the DFT code, 2 runs (25 atoms): 21 to 32 s each on 8 vCPUs (AMD EPYC).", "CCSD(T) in a triple-zeta basis, and MP2 in a quadruple-zeta one, in the DFT code, 2 runs (25 atoms): 25 to 28 s each on one H200.", "PBE0 single points without and with spin–orbit coupling, in the DFT code, 2 runs (11 to 14 atoms): 4 to 19 s each on 4 vCPUs (AMD EPYC).", "CCSD(T) in a triple-zeta basis, and MP2 in a quadruple-zeta one, in the DFT code (14 atoms): 112 s on 16 vCPUs (AMD EPYC).", "CCSD(T) in a triple-zeta basis, and MP2 in a quadruple-zeta one, in the DFT code (11 atoms): 12 s on 8 vCPUs (AMD EPYC).", "search for the saddle point, with the learned potential OrbMol-v2 (25 atoms): 272 s on 4 vCPUs (Intel Xeon).", "PBE0-D3(BJ) saddle search and vibrations, in the DFT code (25 atoms): 270 s on 16 vCPUs (AMD EPYC)."]}